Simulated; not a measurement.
{"formula": "CuCoFeF6", "space_group": "P4_2nm", "property": "orbital make-up of the electronic states", "method": {"name": "r²SCAN+U (U = 2.3 eV on Co and 2.5 eV on Fe), with Löwdin's projections of the states", "program": "our DFT code", "known_error": "In our tests on eleven compounds of Cr to Ni, VASP's U, which acts on other orbitals than our DFT code's, gave the d states 1 to 9 points more of the valence edge, in one made the lowest empty state another band's, and moved the d states' centre up by up to 0.4 eV and the anion's p down by up to 0.6 in the five where those were compared, while another choice of orbitals often changes a share by 10 to 60% of itself."}, "notes": ["Our DFT code projects the states on free atoms' orbitals, made orthogonal by Löwdin's method, and our own script averages over energy, so counts and shares are approximate.", "A shell's centre is the mean energy of the middle 80% of its filled states, over all its element's atoms, and its marks are the means around their 10% and 90% points. Its count includes its share of the bonds, so a formally empty shell has one too.", "What a shell has below the lowest energy that is counted, as in the 2s bands of N, O and F, is left out, so its count can be short.", "Energies are from the valence-band top, and states are counted down to −12 eV. A shell may have gaps between its marks, so its centre is a mean and needn't be a level. Weight in a distant band can pull a mark far out, and the centre too.", "The U lowers the filled states of the shell that it acts on and raises the empty ones, so these figures depend on its size.", "The shares of the highest filled and the lowest empty state are means over any states that are degenerate with them. Those within 0.3 eV can differ, since a flatter band nearby can outweigh that state.", "The rest of the states lies in shells that aren't named, such as most elements' outer s, or in no orbital, as between the atoms. Most metals' empty p shells aren't projected on, so their neighbours' counts and shares take in part of that weight.", "The remaining notes are on the crystal's structure and ground state.", "r²SCAN+U can choose the wrong magnetic order, or give one to a crystal that really has none."], "caution": "The crystal's structure or ground state is in some doubt; see the notes after the results.", "values": {"filled_shells": {"Cu 3d": {"electrons_per_atom": 9.2, "centre_eV": -2.38, "lower_mark_eV": -5.4, "upper_mark_eV": -1.0}, "Co 3d": {"electrons_per_atom": 7.1, "centre_eV": -3.41, "lower_mark_eV": -6.7, "upper_mark_eV": -1.4}, "Fe 3d": {"electrons_per_atom": 6.0, "centre_eV": -3.9, "lower_mark_eV": -7.0, "upper_mark_eV": -0.6}, "F 2p": {"electrons_per_atom": 5.7, "centre_eV": -5.46, "lower_mark_eV": -7.2, "upper_mark_eV": -3.2}}, "shares_within_0.3_eV_of_the_valence_band_top_percent": {"Fe 3d": 81, "Cu 3d": 13, "F 2p": 4, "the rest": 1}, "shares_within_0.3_eV_of_the_conduction_band_bottom_percent": {"Cu 3d": 67, "F 2p": 16, "Fe 3d": 14, "Co 3d": 1, "the rest": 3}, "shares_of_the_highest_filled_state_percent": {"Fe 3d": 93, "F 2p": 5, "Co 3d": 1, "Cu 3d": 1, "the rest": 1}, "shares_of_the_lowest_empty_state_percent": {"Cu 3d": 69, "Fe 3d": 15, "F 2p": 12, "the rest": 4}, "other_spins_edge_below_the_valence_band_top_eV": 1.03, "other_spins_edge_above_the_conduction_band_bottom_eV": 2.4, "top_and_bottom_have_opposite_spins": false}, "structure": {"cell": {"a": 4.631, "c": 9.775}, "sites": [["Cu", "2a", 0, 0, 0], ["Co", "2a", 0, 0, 0.3337], ["Fe", "2a", 0, 0, 0.6667], ["F", "4c", 0.1983, 0.1983, 0.1699], ["F", "4c", 0.2036, 0.2036, 0.4985], ["F", "4c", 0.1984, 0.1984, 0.8316]], "relaxed_in": "r²SCAN+U (U = 2.3 eV on Co and 2.5 eV on Fe)", "starting_structure": "a calculated one from the Alexandria database"}, "ground_state": {"method": "r²SCAN+U", "program": "our DFT code", "energy_above_hull_meV_per_atom": 27, "magnetic_order": "ferrimagnetic", "kind_of_order_is_decided_in_this_method": false}, "notes_on_the_results": {"notes": ["The remaining notes are on the crystal's structure and ground state.", "The magnetic order is undecided, since the lowest states are too close to rank with confidence.", "The electrons with a U may settle in several states, and this is the lowest that a search found in this cell.", "The crystal has moments on Cu, which has no U, and in our tests on such compounds so narrow a gap in r²SCAN+U was typically a seventh of HSE06's."]}, "run_times": {"this_property": ["Our DFT code, r²SCAN+U single point with density of states (18 atoms, 147 k-points, 864-point k-mesh for the density of states, spin-polarised): 73 s on 16 vCPUs (AMD EPYC)."]}}